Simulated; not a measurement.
{"formula": "BaSrZnF6", "space_group": "P-31c", "property": "electric field gradients and quadrupole couplings", "method": {"name": "r²SCAN", "program": "dft", "known_error": "In our tests on 74 crystals, 83 quadrupole couplings of various elements lay typically 10% from the measured ones, and within 25% four times in five, though small ones can be far off."}, "notes": ["The gradients are for atoms at rest. Vzz is the tensor's principal value of largest size. A coupling is the size of eQVzz/h, for the isotope's tabulated quadrupole moment Q (Stone, IAEA, INDC(NDS)-0833, 2021).", "The remaining notes are on the crystal's structure and ground state.", "The gap of a halide in r²SCAN is typically 25 to 35% too narrow, by our tests."], "values": {"sites": {"Ba": {"Vzz_1e21_V_per_m2": -0.64, "asymmetry": 0.0, "isotope": "137Ba", "quadrupole_coupling_size_MHz": 3.66, "highest_NQR_line_MHz": 1.83}, "Sr": {"Vzz_1e21_V_per_m2": 7.36, "asymmetry": 0.0, "isotope": "87Sr", "quadrupole_coupling_size_MHz": 54.2, "highest_NQR_line_MHz": 9.04}, "Zn": {"Vzz_1e21_V_per_m2": 0.33, "asymmetry": 0.0, "Vzz_axis": "along c", "isotope": "67Zn", "quadrupole_coupling_size_MHz": 0.971, "highest_NQR_line_MHz": 0.291}, "F": {"Vzz_1e21_V_per_m2": 4.85, "asymmetry": 0.26}}}, "structure": {"cell": {"a": 5.899, "c": 10.711}, "sites": [["Ba", "2b", 0, 0, 0], ["Sr", "2c", "1/3", "2/3", 0.25], ["Zn", "2d", "2/3", "1/3", 0.25], ["F", "12i", 0.0457, 0.3807, 0.6427]], "relaxed_in": "r²SCAN", "starting_structure": "a calculated one from the Alexandria database"}, "ground_state": {"method": "r²SCAN", "program": "dft", "energy_above_hull_meV_per_atom": 111, "magnetic_order": "none"}, "run_times": {"this_property": ["r²SCAN single point with electric field gradients (18 atoms, 150 k-points): 19 s on 4 vCPUs (AMD EPYC)."]}}